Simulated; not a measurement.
{"material": "amorphous Si₃₇In₁₂Te₅₁", "family": "infrared chalcogenide glasses", "design": {"base": "Te", "second": "Si", "second_percent": 37, "third": "In", "third_percent": 12, "fourth": null, "fourth_percent": 0}, "nominal_atomic_percent": {"In": 12.0, "Si": 37.0, "Te": 51.0}, "method": "One cell of this glass, which learned potentials quenched from the melt and DFT then relaxed. One cell's values scatter about the glass's. The melts were cooled under a load, which was chosen to bring six trial glasses near their measured densities. So fast a quench leaves more disorder than a real glass has, and the composition may really crystallise or unmix. VASP then calculated the cells in r²SCAN+rVV10 at one k-point, without spin. A cell counts as relaxed if no force is over 0.15 eV/Å. A learned potential proposes how the ions follow a strain or a field, and directions in which it slides are pinned. That can leave one cell's modulus a fifth too high. The moduli are Voigt's averages, an upper bound. Neighbours are counted within 0.4 Å of the sum of their covalent radii but not across four-membered rings, and their means are over the atoms. The mean bond length averages each kind of bond's median. The formation energy is from the elements' crystals and molecules, whose runs had their own cutoff and k-meshes, with no correction. The electrons' responses are plain r²SCAN's. The spectrum is of independent electrons on a finer mesh, with the empty bands raised by HSE06's shift. Tauc's line is fitted where α is 100,000 to 400,000 per cm. The index is at 1550 nm, from that spectrum alone. The index leaves out the defects' absorption, below the Tauc gap or under 0.25 eV in r²SCAN. A nearly gapless cell's index can be a fifth from the others'.", "check_against_measurements": {"summary": "Against measurements on chalcogenide films and glasses, this method's mean error, and its root-mean-square error in a change, were: density 3% low and 4% (32 cases, and 1 with no value); Young's modulus 14% low and 20% (32 cases); index 7% high and 11% (18 cases); dielectric constant κ 4% high and 24% (8 cases, and 2 with no value); Tauc gap 22% low and 29% (27 cases). Over amorphous materials of all sorts, they were 1% high and 2% for 50 bond lengths, and 1% high and 13% for 53 coordination numbers. Between like materials the Tauc gap did no better than predicting no change. There were too few cases to judge dielectric constant κ. No formation energy or thermal conductivity was compared.", "properties": {"density": {"bar": "met", "least_change_taken_as_resolved": "10%"}, "Young's modulus": {"bar": "missed, with an error in a change of 20%, against a bar of 13% and 44% for predicting no change", "least_change_taken_as_resolved": "22%"}, "refractive index": {"bar": "missed, with an error in a change of 11%, against a bar of 3.5% and 22% for predicting no change", "least_change_taken_as_resolved": "13%"}, "mean bond length": {"bar": "missed, with an error in a change of 2.7% among films, against a bar of 2% and 22% for predicting no change", "least_change_taken_as_resolved": "4%"}, "mean coordination number": {"bar": "missed, with an error in a change of 13% (15% among films), against a bar of 10% and 69% for predicting no change", "least_change_taken_as_resolved": "17%"}}, "failed": {"Tauc gap, between like materials": "an error in a change of 29%, against a bar of 9% and 24% for predicting no change"}}, "atoms_in_the_cell": {"In": 12, "Si": 37, "Te": 51}, "density_g_per_cm3": 4.678, "youngs_modulus_gpa": 30.561, "mean_coordination": 2.96, "mean_bond_length_angstrom": 2.579, "formation_energy_ev_per_atom": -0.053, "static_dielectric_constant": 14.198, "refractive_index": 3.347, "tauc_gap_ev": 1.044, "bulk_modulus_gpa": 22.423, "shear_modulus_gpa": 12.005, "electronic_dielectric_constant": 10.295, "hse06_gap_between_levels_at_gamma_ev": 0.66, "failures": [], "structure_from_the_learned_potential": {"cubic_cell_side_angstrom": 14.665, "positions_angstrom": {"In": [[4.017, 12.867, 4.24], [14.535, 12.068, 4.781], [5.742, 1.355, 5.655], [6.67, 10.409, 12.126], [2.786, 7.219, 5.059], [9.757, 5.152, 6.103], [13.069, 8.078, 2.329], [7.577, 13.358, 5.732], [5.482, 6.258, 6.158], [11.897, 5.773, 1.107], [8.334, 8.198, 7.868], [12.413, 4.131, 12.131]], "Si": [[3.453, 8.525, 11.155], [12.66, 12.792, 8.756], [11.049, 13.017, 12.465], [13.482, 4.521, 7.184], [13.633, 13.244, 0.557], [3.472, 1.253, 14.012], [9.037, 11.846, 9.218], [11.72, 1.217, 0.086], [1.542, 13.437, 8.688], [8.962, 13.967, 13.177], [6.476, 14.37, 1.864], [6.42, 3.777, 12.866], [5.357, 6.547, 1.328], [8.686, 3.436, 13.545], [1.386, 7.322, 11.275], [7.958, 0.165, 11.207], [2.168, 0.301, 12.205], [12.827, 14.342, 13.324], [2.066, 11.113, 8.11], [2.188, 2.896, 5.837], [6.224, 6.163, 12.388], [0.406, 0.365, 7.276], [4.526, 6.817, 13.841], [8.268, 7.91, 4.469], [7.685, 6.925, 0.924], [1.283, 13.468, 0.734], [4.408, 3.425, 14.165], [12.826, 11.053, 0.575], [0.186, 9.899, 8.834], [2.932, 5.162, 13.569], [14.486, 13.085, 10.205], [0.14, 7.452, 13.352], [14.477, 0.262, 11.748], [9.363, 1.294, 14.421], [13.933, 5.214, 4.951], [10.779, 13.082, 10.13], [0.408, 7.577, 9.137]], "Te": [[4.592, 0.894, 3.122], [2.151, 12.625, 13.196], [14.393, 7.715, 4.852], [1.944, 4.839, 11.295], [3.84, 9.211, 13.579], [10.061, 0.828, 9.991], [9.141, 4.77, 1.069], [1.531, 1.291, 0.983], [0.207, 9.429, 0.382], [6.247, 2.104, 10.923], [5.372, 7.095, 10.217], [13.134, 3.336, 0.076], [1.571, 4.473, 3.964], [11.204, 10.616, 13.384], [12.835, 10.567, 7.484], [4.974, 4.102, 1.912], [1.089, 5.879, 0.488], [12.259, 14.58, 2.221], [3.928, 10.618, 9.77], [11.946, 4.333, 3.747], [4.325, 8.302, 2.789], [6.584, 9.204, 5.861], [13.458, 2.155, 10.412], [7.943, 12.135, 14.492], [1.459, 0.598, 4.985], [6.703, 12.193, 3.222], [2.543, 10.367, 5.752], [4.391, 3.376, 6.933], [12.64, 14.518, 6.92], [11.335, 3.266, 7.406], [9.707, 4.251, 11.418], [10.444, 7.93, 5.818], [3.303, 0.171, 9.911], [14.51, 10.72, 11.177], [9.304, 9.51, 10.117], [8.519, 1.154, 2.138], [9.556, 11.747, 6.763], [0.791, 2.962, 7.989], [7.585, 5.478, 4.171], [4.917, 13.49, 6.838], [2.178, 11.805, 2.395], [12.906, 6.287, 8.881], [12.432, 6.941, 12.735], [2.239, 6.464, 7.859], [5.373, 14.115, 14.271], [7.649, 5.492, 8.163], [12.043, 10.654, 2.943], [8.446, 1.335, 5.894], [6.845, 12.979, 9.875], [8.154, 7.621, 13.195], [8.731, 8.839, 2.161]]}}, "structure_relaxed_by_dft": {"cubic_cell_side_angstrom": 14.687, "positions_angstrom": {"In": [[3.984, 12.969, 4.316], [14.547, 12.17, 4.785], [5.801, 1.42, 5.591], [6.849, 10.498, 12.398], [2.668, 7.403, 4.75], [9.846, 5.167, 5.941], [12.984, 8.075, 2.392], [7.613, 13.381, 5.727], [5.348, 6.37, 6.131], [11.928, 5.776, 1.129], [8.321, 8.202, 7.803], [12.486, 4.097, 12.181]], "Si": [[3.489, 8.498, 11.122], [12.656, 12.801, 8.832], [11.019, 13.057, 12.501], [13.506, 4.494, 7.244], [13.59, 13.271, 0.559], [3.458, 1.245, 14.033], [9.011, 11.841, 9.243], [11.73, 1.255, 0.091], [1.514, 13.45, 8.814], [8.983, 14.084, 13.224], [6.693, 14.143, 1.686], [6.434, 3.749, 12.847], [5.459, 6.584, 1.253], [8.714, 3.461, 13.513], [1.411, 7.349, 11.293], [7.952, 0.148, 11.238], [2.113, 0.281, 12.268], [12.804, 14.377, 13.357], [2.038, 11.168, 8.186], [2.181, 2.833, 5.837], [6.255, 6.119, 12.316], [0.408, 0.341, 7.364], [4.596, 6.786, 13.798], [8.234, 7.952, 4.429], [7.77, 6.894, 0.865], [1.216, 13.464, 0.77], [4.431, 3.415, 14.177], [12.829, 11.06, 0.588], [0.179, 9.906, 8.888], [2.966, 5.162, 13.579], [14.463, 13.078, 10.308], [0.202, 7.452, 13.393], [14.451, 0.257, 11.8], [9.396, 1.382, 14.425], [13.889, 5.151, 4.989], [10.748, 13.077, 10.171], [0.406, 7.573, 9.157]], "Te": [[4.72, 0.829, 3.066], [2.058, 12.62, 13.245], [14.128, 7.653, 4.95], [1.954, 4.865, 11.307], [3.955, 9.192, 13.543], [10.045, 0.804, 10.005], [9.194, 4.739, 1.031], [1.601, 1.248, 1.075], [0.196, 9.419, 0.433], [6.3, 2.1, 10.883], [5.346, 6.98, 10.134], [13.226, 3.327, 0.124], [1.419, 4.315, 3.958], [11.149, 10.652, 13.44], [12.851, 10.591, 7.535], [4.983, 4.136, 1.887], [1.179, 5.919, 0.537], [12.142, 14.577, 2.205], [3.933, 10.65, 9.802], [11.901, 4.239, 3.748], [4.762, 8.528, 2.56], [6.577, 9.314, 5.818], [13.449, 2.112, 10.418], [8.155, 12.392, 0.176], [1.498, 0.472, 5.079], [6.661, 12.097, 3.324], [2.464, 10.551, 5.803], [4.399, 3.408, 6.889], [12.65, 14.536, 7.014], [11.323, 3.328, 7.528], [9.778, 4.263, 11.394], [10.419, 8.012, 5.771], [3.272, 0.19, 9.999], [14.42, 10.695, 11.233], [9.237, 9.492, 10.11], [8.442, 1.281, 2.075], [9.61, 11.808, 6.801], [0.857, 2.941, 8.041], [7.556, 5.506, 4.129], [5.001, 13.601, 6.892], [2.129, 11.837, 2.441], [12.902, 6.314, 8.888], [12.51, 6.91, 12.78], [2.109, 6.449, 7.771], [5.318, 14.161, 14.215], [7.731, 5.482, 8.053], [12.07, 10.716, 2.969], [8.533, 1.34, 5.86], [6.82, 12.97, 9.928], [8.226, 7.557, 13.141], [8.92, 8.755, 2.117]]}}, "run_times": ["melt and quench on a learned NEP in LAMMPS, and an anneal on PET-MAD-S 1.6, 6 runs (100 atoms): 876 to 1,242 s each on 4 vCPUs (AMD EPYC, Intel Xeon).", "r²SCAN+rVV10 relaxation in VASP, 6 runs (100 atoms): 596 to 2,124 s each on 16 vCPUs (AMD EPYC, Intel Xeon).", "r²SCAN response to a field in VASP, 4 runs (100 atoms): 1,727 to 4,227 s each on 16 vCPUs (AMD EPYC, Intel Xeon).", "r²SCAN+rVV10 force constants in VASP, 4 runs (100 atoms): 469 to 730 s each on 16 vCPUs (AMD EPYC, Intel Xeon).", "r²SCAN+rVV10 elastic constants in VASP, 6 runs (100 atoms): 779 to 1,637 s each on 16 vCPUs (AMD EPYC, Intel Xeon).", "HSE06 levels in VASP, 4 runs (100 atoms): 130 to 316 s each on 16 vCPUs (AMD EPYC, Intel Xeon).", "r²SCAN optical spectrum in VASP, 4 runs (100 atoms): 550 to 737 s each on 16 vCPUs (AMD EPYC, Intel Xeon)."]}